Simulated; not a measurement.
{"formula": "Ca2YSbO6", "space_group": "Pc", "property": "lattice thermal conductivity", "of": {"temperature_K": 300}, "method": {"name": "the phonons' Boltzmann equation with three-phonon, four-phonon and isotope scattering, and wave-like tunnelling between branches, on forces from r²SCAN", "program": "The DFT code, phono3py 4.13 and FourPhonon 1.3, with our own scripts for the force constants", "known_error": "In our test of r²SCAN near 300 K on 7 crystals with such strongly damped phonons, it was typically a factor of 1.4 from the measured value, and mostly too low."}, "notes": ["The crystal is taken as perfectly ordered, and any mixing of its elements on one kind of site, as in a solid solution, would usually lower the conductivity, and greatly if their masses differ widely.", "The conductivity is a mean over directions, for the perfect lattice as it is at 0 K, whether or not that survives to this temperature.", "The force constants were fitted to the forces in 142 randomly displaced supercells, with Born charges found by perturbation theory with r²SCAN.", "The strongest bonds set the cubic forces' share, which says little of a loosely held atom.", "The carriers' medians are weighted by the heat that each mode carries, and that of the free path needn't be the product of the other two. These medians follow whichever modes still carry the heat, so more scattering can raise them.", "Branches are counted from the lowest at each wavevector.", "The phonons' mesh has 315 wavevectors, and a listed mode's share of the heat is that of all its equivalent wavevectors together. The modes nearest Γ also stand for the longer waves that the mesh misses, so their shares, and those of the lowest frequencies, depend on the mesh. The four-phonon rates are sampled at random, so the lifetime and share of a mode that is scattered mostly that way can be far off.", "Tunnelling between branches is in the conductivity, and is left out of the shares of the heat and of the medians.", "An element's sites are numbered in the order in which the structure lists them.", "Wavevectors q are in the reciprocal axes of the conventional cell.", "The values leave out spin–orbit coupling.", "The remaining notes are on the crystal's structure and ground state.", "The gap in r²SCAN is typically 20 to 30% too narrow, by our tests."], "caution": "Some of these results are doubtful; see the notes after them.", "structure": {"cell": {"a": 5.541, "b": 5.836, "c": 9.735, "beta": 124.14}, "sites": [["Ca", "2a", 0, 0.198, 0], ["Ca", "2a", 0.2304, 0.245, 0.7466], ["Y", "2a", 0.4531, 0.3133, 0.4886], ["Sb", "2a", 0.7325, 0.2456, 0.2478], ["O", "2a", 0.0873, 0.0751, 0.3083], ["O", "2a", 0.393, 0.4288, 0.1975], ["O", "2a", 0.5012, 0.046, 0.6716], ["O", "2a", 0.6217, 0.318, 0.0194], ["O", "2a", 0.8208, 0.1857, 0.4749], ["O", "2a", 0.9948, 0.4793, 0.8285]], "relaxed_in": "r²SCAN", "starting_structure": "a guess, made by putting other elements into another crystal's structure, and relaxing or resizing it with learned potentials"}, "values": {"conductivity_W_per_m_K": 1.5, "conductivity_by_axis_W_per_m_K": {"a": 1.4, "b": 1.6, "c": 1.5}, "isotopically_pure_conductivity_W_per_m_K": 1.5, "conductivity_in_100_nm_grains_W_per_m_K": 1.4, "conductivity_by_axis_within_one_100_nm_grain_W_per_m_K": {"a": 1.4, "b": 1.4, "c": 1.4}, "frequency_below_which_heat_is_carried_in_100_nm_grains_cm-1": {"50%": 88, "90%": 393}, "percent_of_heat_by_the_lowest_three_branches_in_100_nm_grains": 50, "lattice_thermal_diffusivity_mm2_per_s": 0.6, "isochoric_heat_capacity_MJ_per_m3_K": 2.5, "heat_carriers": {"median_free_path_nm": 2.4, "median_speed_km_per_s": 2.7, "median_lifetime_ps": 1.0, "percent_of_heat_capacity_that_carries_half_the_heat": 1.2}, "frequency_below_which_heat_is_carried_cm-1": {"50%": 74, "90%": 354}, "percent_of_heat_by_frequency_cm-1": {"0 to 100": 58, "100 to 200": 16, "200 to 300": 12, "300 to 400": 6, "400 to 500": 2, "500 to 600": 3, "over 600": 4}, "percent_of_heat_by_branch": {"1": 14, "2": 28, "3": 13, "4": 2, "5": 1, "6": 2, "7 to 60": 39}, "modes_that_carry_the_most_heat": [{"branch": 2, "at": "q = (1/9, 1/7, −1/5)", "equivalent_wavevectors": 4, "frequency_cm-1": 42, "speed_km_per_s": 3.6, "lifetime_ps": 9.0, "percent_of_heat": 4.4}, {"branch": 3, "at": "q = (0, 0, 1/5)", "equivalent_wavevectors": 2, "frequency_cm-1": 51, "speed_km_per_s": 5.7, "lifetime_ps": 6.1, "percent_of_heat": 4.2}, {"branch": 1, "at": "q = (0, 1/7, 0)", "equivalent_wavevectors": 2, "frequency_cm-1": 30, "speed_km_per_s": 3.5, "lifetime_ps": 14, "percent_of_heat": 4.2}, {"branch": 2, "at": "q = (0, 1/7, 1/5)", "equivalent_wavevectors": 4, "frequency_cm-1": 45, "speed_km_per_s": 3.5, "lifetime_ps": 8.5, "percent_of_heat": 4.0}, {"branch": 3, "at": "q = (0, 1/7, 0)", "equivalent_wavevectors": 2, "frequency_cm-1": 59, "speed_km_per_s": 6.5, "lifetime_ps": 2.7, "percent_of_heat": 2.8}, {"branch": 2, "at": "q = (0, 0, 1/5)", "equivalent_wavevectors": 2, "frequency_cm-1": 32, "speed_km_per_s": 3.8, "lifetime_ps": 8.2, "percent_of_heat": 2.5}, {"branch": 2, "at": "q = (0, 1/7, 0)", "equivalent_wavevectors": 2, "frequency_cm-1": 32, "speed_km_per_s": 3.8, "lifetime_ps": 6.4, "percent_of_heat": 2.2}, {"branch": 2, "at": "q = (1/9, 0, 0)", "equivalent_wavevectors": 2, "frequency_cm-1": 30, "speed_km_per_s": 3.6, "lifetime_ps": 7.8, "percent_of_heat": 2.2}], "heat_capacity_weighted_anharmonic_linewidth_percent_of_frequency": 6.2, "that_linewidth_without_four_phonon_scattering_percent": 3.8, "cubic_forces_at_classical_thermal_displacements_percent_of_harmonic": 14, "four_phonon_percent_of_heat_carrying_phonons_scattering": 27, "tunnelling_percent_of_conductivity": 44}, "ground_state": {"method": "r²SCAN", "program": "dft", "energy_above_hull_meV_per_atom": 13, "magnetic_order": "none"}, "notes_on_the_results": {"notes": ["The conductivity would be 37% higher without four-phonon scattering, and unchanged in the relaxation-time approximation.", "Our own correction for the longest sound waves, which phono3py's mesh samples poorly, gives 9% of the conductivity.", "The grains' walls are taken to scatter every phonon. The conductivity in grains includes 0.67 W/(m K) of tunnelling, which was calculated again with the walls' scattering added to the modes' widths. The values by axis within one grain include tunnelling.", "Tunnelling isn't calculated again for the mean values without four-phonon scattering and with one isotope of each element, but is held at 0.67 W/(m K).", "By the fitted force constants, the lowest optical mode at Γ is 71 cm⁻¹, with 48% of its kinetic energy on O (31% on O2), 35% on Y and 14% on Sb; and the lowest mode of the waves that double the cell, at q = (1/2, 0, 0), is 29 cm⁻¹, with 49% of its kinetic energy on O (24% on O2), 34% on Y and 16% on Ca. Under 40 cm⁻¹ the fit can be off by tens of cm⁻¹, and can hide a weak instability. A mode can be low because its atoms are heavy, so these shares needn't show which atom is held most loosely.", "At 300 K its phonons are strongly damped. Heat then also shifts their frequencies, which is left out, and can change the value by a third or more.", "A separate calculation of its harmonic spectrum, by frozen waves, found no imaginary mode at its own wavevectors.", "The remaining notes are on the crystal's structure and ground state.", "The crystal lies 13 meV per atom above another structure of this formula, one from our own calculations in space group P2_1/c."]}, "run_times": {"this_property": ["Drawing of randomly displaced supercells: 3 s on 4 vCPUs (AMD EPYC).", "r²SCAN single point, 142 runs: from 5 s (60 atoms, 6 k-points) to 36 s (100 atoms, 2×2×2 k-mesh) on 16 vCPUs, summing to 28 min.", "r²SCAN single point, 4 runs: from 16 s (60 atoms, 4 k-points) to 19 s (80 atoms, 2 k-points) on 4 vCPUs (AMD EPYC), summing to 69 s.", "r²SCAN DFPT permittivity and Born charges with their ground state (20 atoms, 36 k-points, further k-points of its own for the field's response): 15 s on 16 vCPUs (AMD EPYC).", "phono3py and FourPhonon, phonon Boltzmann transport with three-phonon scattering and randomly sampled four-phonon processes, after a fit of force constants to given forces (20 atoms, 315 three-phonon q-points): 13 min on 16 vCPUs (Intel Xeon).", "Together these used 11 vCPU-hours."]}}